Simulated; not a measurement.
{"formula": "MnPd2", "space_group": "C2/m", "property": "magnetic ground state among collinear orders", "method": {"name": "r²SCAN", "program": "dft", "known_error": "On metals of V to Ni other than oxides and halides in our tests, it told rightly whether a magnet has a net moment or is an antiferromagnet in 82 of 96, made strong magnets' net moments 14% too large on average, and gave moments to 13 of 22 that have no magnetic order. Its competing phases and elements may have used any of our builds. Put on one zero, their energies agreed within 0.13 meV per atom in nine of ten, but about one magnetic run in fifty ended in another state."}, "notes": ["The moments are spins alone, and a site's is that within a sphere whose radius is about 0.4 of its atom's shortest bond.", "A label such as Pd1 counts that element's sites, in the structure's order.", "Plain r²SCAN's moments in the antiferromagnetic metals that we tested were about right where the measured ones are large, but 1 to 2 μB too high where those are about 2 μB or less. Plain r²SCAN also gives moments, small or large, to many metals that have no magnetic order.", "r²SCAN's large moments on Mn made several metals' volumes over 5% too large in our tests."], "caution": "Some of these results are doubtful; see the notes after them.", "values": {"magnetic_order": "antiferromagnetic", "kind_of_order_is_decided_in_this_method": true, "net_moment_μB_per_formula_unit": 0.0, "site_moments_μB": {"Mn": [4.16, -4.16], "Pd1": [0.03, -0.03]}, "list_of_orders": [{"order": "the ground state's order (spins opposed in all of the Mn–Mn pairs at 3.03 Å, none at 3.70 Å and all at 3.81 Å)", "energy_meV_per_magnetic_atom": -62}, {"order": "spins opposed in all of the Mn–Mn pairs at 3.03 Å, none at 3.70 Å and none at 3.81 Å", "energy_meV_per_magnetic_atom": -59}, {"order": "spins opposed in all of the Mn–Mn pairs at 3.03 Å, all at 3.70 Å and all at 3.81 Å", "energy_meV_per_magnetic_atom": -37}, {"order": "spins opposed in half of the Mn–Mn pairs at 3.03 Å, all at 3.70 Å and none at 3.81 Å", "energy_meV_per_magnetic_atom": -25}, {"order": "parallel spins", "energy_meV_per_magnetic_atom": 0}]}, "structure": {"cell": {"a": 8.496, "b": 3.973, "c": 5.473, "beta": 104.85}, "sites": [["Mn", "4i", 0.34, 0, 0.1808], ["Pd", "2a", 0, 0, 0], ["Pd", "2c", 0, 0, 0.5], ["Pd", "4i", 0.3304, 0, 0.6786]], "relaxed_in": "r²SCAN", "starting_structure": "a calculated one from the Alexandria database"}, "ground_state": {"method": "r²SCAN", "program": "dft", "energy_above_hull_meV_per_atom": 20}, "notes_on_the_results": {"notes": ["By their coarse meshes of k-points, the list's energies can be several meV off.", "The crystal lies 20 meV per atom above another structure of this formula, one from the Materials Project in space group Pnma.", "Spins are opposed in all of the Mn–Mn pairs at 2.94 Å and in none at 3.75 Å.", "This is the lowest state found from 12 collinear starts. The list's distances and energies, per Mn, are from rougher runs with fewer k-points, on the structure relaxed from parallel spins. With the two compared states relaxed and with the full k-points, this state lies 70 meV per Mn below parallel spins. The list leaves out further states, from −24 up."]}}